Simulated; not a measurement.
{"property": "core-level binding energies and their shifts (XPS)", "surface": "hydroxylated monoclinic HfO₂(-111), with 2.3 terminal OH, 2.3 bridging OH and 2.3 H₂O per nm²", "species": "SiCl4 (silicon tetrachloride), after a reaction on the surface. It is split into Cl3Si (bonded to the surface's Hf and O) and Cl (with no bond to the surface). Within the adsorbate 1 Si–Cl bond opened. Within the slab 1 Hf–O and 2 O–H bonds opened and 1 Hf–O and 2 O–H bonds formed.", "structure_from": "r²SCAN+rVV10 in our DFT code relaxed it, after a search with a learned potential. That search was for the whole adsorbate and met this product on the way, so other products may lie lower, and the barrier to it wasn't calculated. In that functional it lies at -2.53 eV from the clean slab and the free adsorbate.", "series": ["Core levels of the products of the adsorption of the methylchlorosilanes on hydroxylated monoclinic HfO₂(-111), with 2.3 terminal OH, 2.3 bridging OH and 2.3 H₂O per nm², changing the number of Cl", "Core levels of the products of the adsorption of the compounds SiX4 on hydroxylated monoclinic HfO₂(-111), with 2.3 terminal OH, 2.3 bridging OH and 2.3 H₂O per nm², changing the ligands", "Core levels of the products of the adsorption of the compounds MCl4 on hydroxylated monoclinic HfO₂(-111), with 2.3 terminal OH, 2.3 bridging OH and 2.3 H₂O per nm², changing the central atom M", "Core levels of the products of the adsorption of SiCl4 on monoclinic HfO₂(-111), changing how the surface is ended"], "slab": "The slab was cut from the bulk crystal, with 3 trilayers, of which the lowest is held. Water was partly split on it, at places that were sought with the learned potential PET-MAD and ranked in r²SCAN+rVV10. Its back has the same ending, which is held too. Here its cell has 24 H, 84 O, 36 Hf, Si and 4 Cl in all, on 1.31 nm², which makes 0.76 of the added species per nm².", "definition": "A binding energy is the energy that takes one electron out of that atom's core shell, with the other electrons relaxed and the nuclei held, as in the main line of an X-ray photoelectron spectrum (XPS). It counts from the clean face's vacuum level, with the substrate's own lines held where they are on the clean face, as spectra are aligned in practice. A measured spectrum counts from the sample's Fermi level, and so lies several eV lower, so it's the distances between the lines here, the substrate's included, that compare with one. A shift is this line less the other, so that a positive one is a higher binding energy. Its initial-state part is the change in the depth of the shell's Kohn–Sham level without a hole, and its final-state part is the rest, which is negative where the hole is better screened. Satellites, multiplets and vibrations are left out.", "method": "Plane-wave PAW DFT in VASP 6.6.1, in r²SCAN, HSE06 and PBEsol, all on that one structure, with a cutoff of 450 eV, real-space projectors, Gaussian smearing of 0.05 eV, the Γ point, and the Coulomb kernel cut off across the vacuum. The PAW files are H, O, Hf_sv_GW, Si_GW and Cl_GW. Each energy is the difference of two self-consistent total energies, with and without the hole (ΔSCF). The hole is spherical and has no spin, and the rest of the core is frozen. The runs have no spin. The electron leaves the slab. Our own classical correction turns the thin slab, with a hole in every cell, into a thick solid with one hole. It treats the hole as a charge in a layered dielectric (after Komsa and Pasquarello, Phys. Rev. Lett. 110, 095505, 2013), whose permittivity is the slab's own answer to a field in r²SCAN. With a hole the bands' fillings are held, with few or no empty bands, so VASP's warnings of too few bands and of their order are expected. The energy is minimised until a step gains under 3 meV, or for at most 16 steps (twice, if those still gain over 30), in PBEsol from the ground state's orbitals, and then in each other functional from the last one's. That aims at the state which grows out of the ground state, though where the hole pulls an empty level down, electrons can drift into it. Charges are Bader's, from critic2, and count the hole's own. They're only a rough guide to a shift, since a hole makes its atom's basin swell, and the border between two atoms of one element moves easily. So a species' gain of Bader electrons overstates what the hole draws from the slab, most of all where its atom is bonded to the surface. A bond here is a distance within about 0.4 Å of the sum of two covalent radii.", "scale": "The calculation gives only differences, so each functional is made to match one measured line of each element, which no shift depends on: Si 2p3/2 at 107.1 eV in SiH4 gas (our estimate from the 107.3 eV that Ozaki et al., 2016 give for Si 2p, which we take for the doublet's centre); Cl 2p3/2 at 207.39 eV in HCl gas (as given by Beach, 1985); Hf 4f7/2 at 14.2 eV from the Fermi level in hafnium (as given by the X-Ray Data Booklet), with HSE06 made to match r²SCAN on HfCl4 gas instead; O 1s at 539.9 eV in H2O gas (as given by Ozaki et al., 2016). ", "known_errors": "Our lab check was on OH, water and small molecules on oxides, half of them on TiO₂. r²SCAN missed 14 measured shifts between two lines of one element in one sample by 0.30 eV on average, or 11% of their mean size (HSE06 by 0.31 eV and PBEsol by 0.29 eV), and by 1.1 at most, and had the right sign in 14 of the 14 of 0.2 eV or more. It missed 4 distances between lines of unlike elements by 0.34 eV on average, or 0.16% (HSE06 by 0.26 eV and PBEsol by 0.53 eV), and by 0.5 at most. That met our own marks. It had no case like this one, with such a species on this sort of substrate, so these values' errors may be larger. A transition metal's own line in a compound is less sure: r²SCAN missed 6 measured shifts of Ti, Cr, Fe and Co between gases by 0.45 eV on average, or 18% (HSE06 by 0.30 eV). The scale of Hf is set in a metallic crystal, and carries over to other materials less well. On such scales r²SCAN's binding energies of gases were off from measurements by -0.1 to +0.1 eV for Sn, -1.2 to -0.3 eV for Ti, -1.1 to -0.3 eV for Cr, +0.3 to +0.4 eV for Fe and +0.2 to +0.9 eV for Co (at most 0.3%), and no other element was tested. A distance between such a line and another element's has that error too, and shifts between like compounds should be surer. On the molecules by which we chose the PAW files, r²SCAN's shifts differed on average from those of all-electron PySCF, whose whole core relaxes, by 0.18 eV for Si (7%; 6 molecules; 0.11 eV in the final-state part alone), 0.09 eV for Cl (3%; 7 molecules; 0.03 eV in the final-state part alone), 0.04 eV for Hf (2%; 3 molecules; 0.25 eV in the final-state part alone) and 0.03 eV for O (2%; 8 molecules; 0.05 eV in the final-state part alone). In tests on a few insulators and semiconductors, a line moved by 0.03 eV on average and 0.16 at most with the holes twice as far apart, at the same coverage (21 holes, in PBEsol); by 0.03 eV on average and 0.10 at most with a thicker slab (9 holes, in PBEsol); by 0.01 eV on average and 0.08 at most with a finer k-mesh (15 holes, in PBEsol); by 0.03 eV on average and 0.13 at most with a cutoff of 600 eV and exact projectors (9 holes, in r²SCAN). Between our thin slabs of one compound, the distance of the substrate's own lines from each other varies by up to about 0.4 eV (0.7 in SrTiO₃). No shift of a surface species from a free molecule was checked against measurements, and such a one also has the error of the face's vacuum level. The lines are for this coverage, and include the field of the species in the other cells. In three PBEsol tests outside metals, a quarter of the coverage moved a line by 0.14 to 0.37 eV, or 14 to 27% of the species' change to the vacuum level. A line also depends on its structure: bonds 0.02 Å shorter moved one molecule's Hf 4f by 0.22 eV.", "not_calculated": "The lines of 1 further sort of atom in or beside the species.", "substrate": {"about": "Its own lines are of a hole on one atom near the clean slab's middle, which is only 5 Å under its outermost atoms, moved by their initial-state shifts to the mean of that element's atoms there.", "binding_energy_eV": {"Hf 4f7/2": {"r²SCAN": 20.85, "HSE06": 20.83, "PBEsol": 20.5}, "O 1s": {"r²SCAN": 534.74, "HSE06": 534.72, "PBEsol": 534.89}}, "standard_deviation_of_those_atoms'_levels_in_r²SCAN_eV": {"Hf": 0.04, "O": 0.27}, "electronic_permittivity_in_the_slab's_middle_in_r²SCAN": 4.5, "change_of_the_vacuum_level_from_the_clean_face's_in_r²SCAN_eV": 1.33}, "lines": [{"line": "Si 2p3/2", "atom": "Si1", "which_is": "Si in Cl3Si, bonded to 3 Cl, and to 2 O of the surface", "atoms_like_it_with_itself": 1, "bond_lengths_ang": {"Cl": [2.12, 2.18, 2.2], "surface O": [1.63, 1.79]}, "height_over_the_clean_face's_outermost_heavy_atom_ang": 0.2, "binding_energy_eV": {"r²SCAN": 107.43, "HSE06": 107.53, "PBEsol": 107.21}, "shifts": [{"from": "free SiCl4's Si bonded to 4 Cl", "eV": {"r²SCAN": -2.77, "HSE06": -2.75, "PBEsol": -2.78}, "initial-state_part_in_r²SCAN_eV": -1.49, "final-state_part_in_r²SCAN_eV": -1.28}], "in_r²SCAN": {"bader_charge_without_and_with_the_hole_e": [3.0, 2.58], "species'_gain_of_bader_electrons_with_the_hole": 0.47, "correction_for_the_hole's_images_already_included_eV": 2.67}}, {"line": "Cl 2p3/2", "atom": "Cl2", "which_is": "Cl in Cl3Si, bonded to Si, and to Hf of the surface", "atoms_like_it_with_itself": 2, "bond_lengths_ang": {"Si": [2.2], "surface Hf": [2.73]}, "height_over_the_clean_face's_outermost_heavy_atom_ang": 0.5, "binding_energy_eV": {"r²SCAN": 204.11, "HSE06": 204.12, "PBEsol": 204.1}, "shifts": [{"from": "free SiCl4's Cl bonded to Si", "eV": {"r²SCAN": -2.6, "HSE06": -2.6, "PBEsol": -2.6}, "initial-state_part_in_r²SCAN_eV": -1.04, "final-state_part_in_r²SCAN_eV": -1.56}], "in_r²SCAN": {"bader_charge_without_and_with_the_hole_e": [-0.73, -0.01], "species'_gain_of_bader_electrons_with_the_hole": 0.19, "range_of_the_like_atoms'_initial-state_shifts_from_this_one_eV": [0.0, 0.14], "correction_for_the_hole's_images_already_included_eV": 2.67}}, {"line": "Cl 2p3/2", "atom": "Cl3", "which_is": "Cl in Cl3Si, bonded to Si", "atoms_like_it_with_itself": 1, "bond_lengths_ang": {"Si": [2.12]}, "height_over_the_clean_face's_outermost_heavy_atom_ang": 2.3, "binding_energy_eV": {"r²SCAN": 203.13, "HSE06": 203.13, "PBEsol": 203.19}, "shifts": [{"from": "free SiCl4's Cl bonded to Si", "eV": {"r²SCAN": -3.58, "HSE06": -3.59, "PBEsol": -3.51}, "initial-state_part_in_r²SCAN_eV": -2.36, "final-state_part_in_r²SCAN_eV": -1.22}], "in_r²SCAN": {"bader_charge_without_and_with_the_hole_e": [-0.74, 0.03], "species'_gain_of_bader_electrons_with_the_hole": 0.18, "correction_for_the_hole's_images_already_included_eV": 2.89}}, {"line": "Cl 2p3/2", "atom": "Cl4", "which_is": "Cl (which has no bond to the surface)", "atoms_like_it_with_itself": 1, "hydrogen_bonds": ["accepted from O, 2.00 Å from the H", "accepted from O, 1.99 Å from the H", "accepted from O, 1.87 Å from the H"], "height_over_the_clean_face's_outermost_heavy_atom_ang": 1.7, "binding_energy_eV": {"r²SCAN": 202.22, "HSE06": 202.16, "PBEsol": 202.36}, "shifts": [{"from": "free SiCl4's Cl bonded to Si", "eV": {"r²SCAN": -4.49, "HSE06": -4.56, "PBEsol": -4.34}, "initial-state_part_in_r²SCAN_eV": -3.24, "final-state_part_in_r²SCAN_eV": -1.25}], "in_r²SCAN": {"bader_charge_without_and_with_the_hole_e": [-0.71, 0.07], "species'_gain_of_bader_electrons_with_the_hole": 0.22, "correction_for_the_hole's_images_already_included_eV": 2.83}}, {"line": "Hf 4f7/2", "atom": "Hf5", "which_is": "surface Hf bonded to 6 O, and to Cl of the species", "atoms_like_it_with_itself": 2, "bond_lengths_ang": {"O": [2.0, 2.05, 2.14, 2.14, 2.16, 2.32], "species Cl": [2.67]}, "height_over_the_clean_face's_outermost_heavy_atom_ang": -1.9, "binding_energy_eV": {"r²SCAN": 21.11, "HSE06": 21.11, "PBEsol": 20.74}, "shifts": [{"from": "the substrate's own line", "eV": {"r²SCAN": 0.26, "HSE06": 0.28, "PBEsol": 0.24}, "initial-state_part_in_r²SCAN_eV": 0.18, "final-state_part_in_r²SCAN_eV": 0.08}], "in_r²SCAN": {"bader_charge_without_and_with_the_hole_e": [2.64, 2.77], "correction_for_the_hole's_images_already_included_eV": 2.43}}, {"line": "O 1s", "atom": "O6", "which_is": "surface O bonded to 3 Hf, and to Si of the species", "atoms_like_it_with_itself": 1, "bond_lengths_ang": {"Hf": [2.3, 2.32, 2.32], "species Si": [1.79]}, "height_over_the_clean_face's_outermost_heavy_atom_ang": -1.4, "binding_energy_eV": {"r²SCAN": 535.42, "HSE06": 535.42, "PBEsol": 535.52}, "shifts": [{"from": "the substrate's own line", "eV": {"r²SCAN": 0.68, "HSE06": 0.7, "PBEsol": 0.63}, "initial-state_part_in_r²SCAN_eV": 0.44, "final-state_part_in_r²SCAN_eV": 0.24}], "in_r²SCAN": {"bader_charge_without_and_with_the_hole_e": [-1.49, -0.9], "correction_for_the_hole's_images_already_included_eV": 2.5}}, {"line": "O 1s", "atom": "O7", "which_is": "surface O bonded to 2 H and Hf", "atoms_like_it_with_itself": 2, "bond_lengths_ang": {"H": [0.97, 1.02], "Hf": [2.22]}, "hydrogen_bonds": ["donated to Cl, 1.87 Å from the H"], "height_over_the_clean_face's_outermost_heavy_atom_ang": 0.2, "binding_energy_eV": {"r²SCAN": 537.9, "HSE06": 537.88, "PBEsol": 537.82}, "shifts": [{"from": "the substrate's own line", "eV": {"r²SCAN": 3.16, "HSE06": 3.15, "PBEsol": 2.94}, "initial-state_part_in_r²SCAN_eV": 1.54, "final-state_part_in_r²SCAN_eV": 1.62}], "in_r²SCAN": {"bader_charge_without_and_with_the_hole_e": [-1.33, -0.84], "range_of_the_like_atoms'_initial-state_shifts_from_this_one_eV": [0.0, 0.07], "correction_for_the_hole's_images_already_included_eV": 2.66}}, {"line": "O 1s", "atom": "O8", "which_is": "surface O bonded to Hf, and to Si of the species", "atoms_like_it_with_itself": 1, "bond_lengths_ang": {"Hf": [2.09], "species Si": [1.63]}, "hydrogen_bonds": ["accepted from O, 2.11 Å from the H", "accepted from O, 1.91 Å from the H"], "height_over_the_clean_face's_outermost_heavy_atom_ang": -0.4, "binding_energy_eV": {"r²SCAN": 535.09, "HSE06": 535.07, "PBEsol": 535.21}, "shifts": [{"from": "the substrate's own line", "eV": {"r²SCAN": 0.35, "HSE06": 0.34, "PBEsol": 0.33}, "initial-state_part_in_r²SCAN_eV": -0.15, "final-state_part_in_r²SCAN_eV": 0.5}], "in_r²SCAN": {"bader_charge_without_and_with_the_hole_e": [-1.47, -0.87], "correction_for_the_hole's_images_already_included_eV": 2.58}}], "agreement_of_the_functionals": {"shifts_whose_sign_they_agree_on": 8, "shifts_whose_sign_they_disagree_on": 0, "their_mean_span": "0.09 eV, or 4% of the shifts' mean size"}, "clean_face's_top_atoms'_binding_energies_in_r²SCAN_eV": ["O bonded to 2 H and Hf, 0.0 Å deep: 537.98", "Hf bonded to 6 O, 2.1 Å deep: 21.13", "O bonded to H and Hf, 0.3 Å deep: 535.97", "O bonded to H and 2 Hf, 1.0 Å deep: 536.33", "Hf bonded to 7 O, 2.6 Å deep: 21.05", "O bonded to 3 Hf, 1.7 Å deep: 534.41", "O bonded to 4 Hf, 3.0 Å deep: 535.10", "O bonded to 3 Hf, 2.3 Å deep: 534.28"], "structure": {"about": "In Å, with z along the outward normal. The atoms with lines are numbered, and the rest of the species and the slab's nearest atoms follow.", "cell_ang": [[11.87, 0.0, 0.0], [-4.945, 11.033, 0.0], [0.0, 0.0, 24.0]], "atoms": ["Si1 0.00 0.00 0.00", "Cl2 1.28 -1.77 0.24", "Cl3 -0.56 -0.16 2.04", "Cl4 -2.97 3.80 1.42", "Hf5 1.66 2.09 -2.19", "O6 0.64 0.08 -1.67", "O7 0.43 -5.28 -0.02", "O8 -1.52 0.01 -0.60", "Cl 0.90 1.95 0.37", "H 0.35 -4.40 0.36", "H 0.92 -5.90 0.62", "H -3.12 0.92 -0.14", "H -3.68 2.31 0.31", "O 2.92 3.61 -2.48", "H 2.62 -6.70 -0.39", "O 2.57 1.04 -3.69", "Hf -1.43 0.47 -2.64", "H -2.47 -1.87 -0.75", "O -0.10 1.99 -3.40", "O 0.54 3.89 -1.85", "O 3.38 1.16 -1.26", "Hf 0.94 -5.36 -2.18", "Hf 1.16 -2.01 -2.48", "H -1.52 -6.71 0.01", "O -0.14 -3.49 -1.85", "O -3.36 -0.09 -2.51", "O -0.87 -1.45 -3.26", "O 2.75 -6.20 -1.25", "H 3.83 1.58 -0.52", "O 0.02 -7.29 -1.98", "O -3.90 1.51 -0.25", "O -2.99 -2.53 -1.23", "O 3.17 -1.42 -2.40"]}, "run_times": ["the ground state of a slab in VASP, in PBEsol and then r²SCAN and then HSE06, with its answer to a field (149 atoms): 3,379 s on 16 vCPUs (Intel Xeon).", "a core hole of a slab in VASP, in PBEsol and then r²SCAN and then HSE06, 8 runs (149 atoms): 1,761 to 3,638 s each on 16 vCPUs (AMD EPYC, Intel Xeon)."]}